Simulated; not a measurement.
{"formula": "Ca3Al2N4", "space_group": "C2/c", "property": "point defect", "of": {"defect": "N on Al's site"}, "method": {"name": "r²SCAN supercell at one k-point, searched from several starting structures in PBEsol, relaxed in VASP, given its energies by single points in our DFT code, corrected for its size, and set against HSE06's band edges", "program": "VASP 6.6.1 for the supercells' structures, with our DFT code for their energies, our DFT code for the band edges and the permittivity, and pydefect 0.10.1 for the correction", "known_error": "This sort of defect wasn't checked systematically, but donors' levels deeper than 0.1 eV were 0.4 eV from measured ones on average, and anion vacancies' 0.6 eV; formation energies were 0.5 eV off for Schottky and Frenkel pairs, nearly all in halides, and a like calculation of neutral oxygen vacancies was 0.8 eV off. All those tests but the oxygen vacancies' had VASP's energies for the supercells, and not our DFT code's. The cells weren't relaxed again in our DFT code, which would usually change the energies only slightly. A capture's relaxation and emission peak are more sensitive to that."}, "notes": ["Charges from +2 to −4 were calculated, in a supercell of 72 atoms whose images lie 9.9 Å apart. There, at one mean-value k-point, away from Γ, VASP relaxed 26 defect structures with PBEsol, and then, with r²SCAN, the best at each charge that the defect held. A relaxation stops, often at its first step in the second functional, once it is predicted to gain under 4 meV more in the first or 8 meV in the second, and that gain is counted. One that runs out of steps may have up to 50 meV left. The size correction (after Kumagai and Oba) uses a static permittivity of 15 to 20 by axis.", "N₂ is taken as no richer than at 1000 K and 1 bar, and all else is at 0 K.", "The remaining notes are on the crystal's structure and ground state.", "The gap in r²SCAN is typically 20 to 30% too narrow, by our tests."], "caution": "Some of these results are doubtful; see the notes after them.", "values": {"host_band_gap_eV": 3.75, "stable_charges": null, "transition_levels": [{"charges": "+2/0", "above_valence_band_eV": 1.28, "below_conduction_band_eV": 2.46}, {"charges": "0/-1", "above_valence_band_eV": 1.88, "below_conduction_band_eV": 1.87}, {"charges": "-1/-2", "above_valence_band_eV": 1.92, "below_conduction_band_eV": 1.83}, {"charges": "-2/-3", "above_valence_band_eV": 2.66, "below_conduction_band_eV": 1.09}, {"charges": "-3/-4", "above_valence_band_eV": null, "below_conduction_band_eV": null}], "formation_energy_with_fermi_level_at_valence_band_top_eV": {"+2": 2.63, "+1": 3.99, "0": 5.2, "-1": 7.07, "-2": 8.99, "-3": 11.65, "-4": null}, "formation_energy_with_fermi_level_in_mid_gap_eV": 5.2, "growth_for_these_energies": {"favours_the_defect": "most", "chemical_potentials_from_elements_at_0_K_eV": {"N": -1.03, "Al": -2.52}, "in_equilibrium_with": ["N₂ gas at 1000 K and 1 bar", "solid Ca₃AlN₃ from the Materials Project"]}, "opposite_growth": {"chemical_potentials_from_elements_at_0_K_eV": {"N": -2.45, "Al": -0.92}, "in_equilibrium_with": ["solid Ca₃Al₃N₅ from the Materials Project", "solid Ca₂N from the Materials Project"], "adds_to_formation_energy_eV": 3.01}, "unpaired_electrons": {"+2": 0, "0": 0, "-1": 1, "-2": 2, "-3": 1, "-4": 0}, "capture_of_a_carrier": {"charge_before": -1, "captures": "hole", "zero_phonon_line_eV": 1.87, "relaxation_energy_eV": 0.8, "mean_phonon_energy_meV": 73, "huang_rhys_factor": 10.9, "classical_barrier_to_nonradiative_capture_eV": 0.36, "emission_peak_if_radiative_eV": 1.08, "emission_width_at_300_K_eV": 0.6}}, "structure": {"cell": {"a": 10.553, "b": 8.23, "c": 5.495, "beta": 92.14}, "sites": [["Ca", "4e", 0, 0.1014, 0.25], ["Ca", "8f", 0.1157, 0.362, 0.546], ["Al", "8f", 0.2047, 0.1187, 0.912], ["N", "8f", 0.1221, 0.319, 0.0194], ["N", "8f", 0.1632, 0.0734, 0.5817]], "relaxed_in": "r²SCAN", "starting_structure": "a measured one from the Crystallography Open Database"}, "ground_state": {"method": "r²SCAN", "program": "our DFT code", "energy_above_hull_meV_per_atom": 0, "magnetic_order": "none"}, "notes_on_the_results": {"notes": ["Aligned by the mean electrostatic potential, HSE06's valence-band top lies 0.57 eV below r²SCAN's, and its conduction-band bottom 0.23 eV above r²SCAN's, whose gap is 2.95 eV with the supercell's settings. Unless it is said below, a deep level stays put while those edges move, so its depth changes by that edge's shift.", "The formation energies and levels are from single points in our DFT code with r²SCAN, at the same k-point, on the structures that VASP relaxed: the perfect cell's and the defect's at charges of +2, +1, 0, −1, −2, −3 and −4. The elements' energies are our DFT code's too, as the chemical potentials are. The structures, the spins, the orbitals that decide which states count and the relaxation that follows a capture are VASP's. So are r²SCAN's own gap and band edges above.", "The level (+2/0) takes more than one electron at once, but there the charge +1 lies 0.08 eV higher, so near that a negative U isn't shown.", "At a charge of +2, it has 3 N at 1.37 Å, where Al had 4 N at 1.89 to 1.97 Å (of which 1 N is now 3.07 Å away), and lies 0.6 Å off the site. At a charge of 0, it has 2 N at 1.36 Å, where Al had 4 N at 1.89 to 1.97 Å (of which 2 N are now 2.76 to 2.93 Å away), and lies 0.8 Å off the site. At a charge of −1, with one unpaired electron and 53% of the atoms' spin on one N, it has 2 N at 1.41 to 1.45 Å, where Al had 4 N at 1.89 to 1.97 Å (of which 2 N are now 2.93 to 2.95 Å away), and lies 0.9 Å off the site, and one Ca atom has moved 0.7 Å towards the defect's site. At a charge of −2, with two unpaired electrons and 74% of the atoms' spin on two N, it has 1 N at 1.30 Å, where Al had 4 N at 1.89 to 1.97 Å (of which 3 N are now 2.77 to 3.05 Å away), and lies 1.0 Å off the site. At a charge of −3, with one unpaired electron and 51% of the atoms' spin on one N, it has 1 N at 1.37 Å, where Al had 4 N at 1.89 to 1.97 Å (of which 3 N are now 2.78 to 3.12 Å away), and lies 1.1 Å off the site.", "At a charge of −1 the defect can capture a hole from the valence-band top, which frees 1.87 eV. The atoms then move, by 1.9 amu^½ Å in mass-weighted distance, and give 0.80 eV to phonons, so the emission peaks at 1.08 eV. Of that relaxation, 0.26 eV is the correction for the cell's size, mostly for the ions' polarisation beyond it. The motion and its forces are only those within the cell. By the forces that set off that motion, the phonons' mean energy is 73 meV, and so the Huang–Rhys factor is 11. That makes the band 0.57 eV wide at half its height in the cold, and 0.60 eV at 300 K. The two states' parabolas cross 0.36 eV up, which is the classical barrier to capture without light. Any error in HSE06's gap passes into these energies. Stiff modes rule the phonons' mean energy, so the Huang–Rhys factor is a lower bound. In our tests in GaN, this method's emission peaks were 0.15 to 0.9 eV too low.", "A separate search, for the crystal's doping limits, found this defect lower, with a formation energy at the valence-band top of 14.60 eV at a charge of −4 (for a charged state, that is VASP's energy plus the two codes' difference in this study). So which charges are stable isn't settled, nor is any level or energy that this undercuts.", "These numbers aren't settled, and are only for information. The charges that came out stable are +2, 0, −1, −2, −3 and −4. With the Fermi level at the valence-band top, the formation energy came out at 14.81 eV at a charge of −4. Counted from the valence-band top, the runs put the level (−3/−4) at 3.16 eV.", "The size correction reaches 2.4 eV, so the energy at a charge of −4 is less sure. The charge −1 is stable by only 0.02 eV, which is within this method's error, so it may not be stable at all. Its structure at a charge of −4 isn't described here, and may differ by bonds that are broken or made. Each charge's spin was chosen in PBEsol, at a k-point that splits degenerate levels, so a higher one may be the true one. Only the nearest neighbours are listed, so longer bonds may be left out. HSE06 often makes so wide a gap too narrow, by a few tenths of an eV or, in the widest, by over 2 eV, so levels may lie further from one edge or both than is given, and one just inside the true gap may be missed. The edges' error also passes into the formation energies of charged states, and of those with a shallow or localised carrier.", "Another form of this crystal is 5 meV per atom lower, so this one may be unstable to a distortion that this supercell can't hold."]}, "run_times": {"this_property": ["Our DFT code, r²SCAN single point, 9 runs: from 7 s (18 atoms, 48 k-points) to 2.6 min (72 atoms, 1 k-point, spin-polarised, charged cell) on 4 vCPUs, summing to 11 min.", "Our DFT code, HSE06 single point with band energies (18 atoms, 50 k-points, bands at 2 k-points): 86 s on 16 vCPUs (AMD EPYC).", "Our DFT code, r²SCAN single point with band energies (18 atoms, 90 k-points, bands at 4 k-points): 13 s on 4 vCPUs (AMD EPYC).", "Our DFT code, r²SCAN DFPT Γ-point phonons, permittivity and Born charges with their ground state (18 atoms, 72 k-points, further k-points of its own for the field's response): 33 s on 16 vCPUs (AMD EPYC).", "pydefect, finite-size charge corrections, 30 runs: 2 to 4 s each on 4 vCPUs, summing to 67 s.", "Its runs, timed or not, include those on the perfect crystal, and any on an element, but not those behind its hull of competing phases."]}}